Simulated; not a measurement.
{"property": "capture of carriers at a defect's level", "host": "α-Al₂O₃", "formula": "Al2O3", "space_group": "R-3c", "defect": "C on a site of Al next to Y on a site of Al", "symbol": "C_Al–Y_Al", "level": "(-2/-3)", "method": "Every value is calculated by DFT, and not measured, in our plane-wave PAW DFT code. Each is under its method's name: the screened hybrid HSE06; DD-r²SCAN, which is r²SCAN with a share of 1/ε∞ = 0.322 of unscreened exact exchange; the middle-range hybrid HISS; or plain r²SCAN, whose gap is too narrow. The cell has 190 sites, on r²SCAN's lattice, with one mean-value k-point and smooth cutoffs centred on 510 eV (HSE06 and HISS) and 540 eV (DD-r²SCAN and r²SCAN). Each charge's start came from a search of many sites, shapes and spins in r²SCAN and HSE06, on an earlier build. HSE06 relaxed those starts. To find two states that a downhill path joins, one charge's structure is then given the other charge and relaxed. Each method relaxed both states at those spins, and followed each along the line through the minima, with closed shells kept unpolarised. Lower electronic states were searched for at both minima's structures, and not at the other points. The points take a looser SCF tolerance than the default, which moved a test's energy by under 0.2 meV. Where the carrier leaves its orbital on the defect, the difference of the two curves is extended as a straight line. Levels have Kumagai and Oba's correction (Phys. Rev. B 89, 195205), and count from that method's own band edges. The ions beyond the cell are added, as a second vibration that a point charge displaces, to the relaxation energies, Huang–Rhys factors, light, barriers and cross-sections. Cross-sections follow Alkauskas, Yan and Van de Walle (Phys. Rev. B 90, 075202), on each method's anharmonic curves. All take HSE06's electron–phonon coupling with the bands within 26 meV of the edge, uncorrected for the cell's charge, and a point charge's Sommerfeld factor at HSE06's harmonic mean mass. That analysis is by our own code. There is no spin–orbit coupling, dispersion term, vibrational entropy or narrowing of the gap by vibrations.", "lab_check": {"result": "This kind missed most of the marks that were set before it was compared with measurements. Only its levels passed. The figures are HSE06's, mostly for Si, Ge and GaN, and no gate oxide or silicon nitride was checked.", "levels": "Passed in HSE06 and DD-r²SCAN, and missed in the other two. 55 of 57 were found, and missed by 0.13 eV on average (10% of the gap), and by up to 0.67. DD-r²SCAN's missed by 0.13, HISS's by 0.18 and r²SCAN's by 0.28. Differences within a host missed by 0.14 eV, which is 90% of their mean size, though those over 0.2 eV had the right sign in 93% of pairs. The only three in oxides (Ga₂O₃ and ZnO) were all about 0.4 eV too shallow (34 to 71% of their depth). HSE06's gaps of GaN and AlN are 8% too narrow, and the other hybrids' 5 to 16% too wide. Oxides' gaps may be further off.", "relaxation_energies": "Missed. 20 were too large by 0.17 eV on average (53% of the measured mean), as an offset and not a factor, and the other hybrids' were larger still. In GaN about 0.07 eV of that comes from how the measured ones are defined. Changes within a host were good to 28%, and those over 0.1 eV had the right sign in 96% of pairs. Ten phonon energies were 37% too low, largely as they leave out the ions beyond the cell.", "light": "Missed. All 16 energies were too low, by 0.45 eV on average (17%; DD-r²SCAN's missed by 12% and HISS's by 11%) and by up to 1.3 in ZnO, though changes over 0.2 eV within a host all had the right sign. Ten widths in GaN were within 11% on average, but their order was unreliable.", "cross_sections": "Missed badly. 30 of 44 got a value. The 16 that release under three times their relaxation energy were off by a median factor of 10, and by up to 10⁵. The other 14 were off by a median factor of about 6,000, and by up to 10¹⁰ or more, nearly all too low, as were all 7 at attractive centres.", "barriers": "Missed. The cross-sections' own had a value for only 11, which missed by 0.02 eV on average, or as much as their size. Of the 16 classical barriers on the curves, 8 were under 0.1 eV, and the rest were 0.12 to 2.3 eV. So a high barrier or a small cross-section here doesn't show that the real capture is slow."}, "known_error": "A random sample, of 69 levels of 25 defects, was repeated in HSE06 in a cell about twice as large, at one k-point. In gaps over 2 eV the levels moved by 0.3% of the gap on average, the relaxation energies by 1.5% of their mean and the barriers by 5% of theirs. In narrower gaps those were 1.3%, 7% and 27%, the last mostly in a few cases. Cross-sections typically moved under twofold, but at worst by over 10⁵ (in Ge). By the later, fuller set of those repeats, about one in nine distances between the minima, and one in seven Huang–Rhys factors, moved by 10% or more. Searching 26 crossings in all coordinates changed their barriers by about 20% of their mean, and lowered 5 by over 0.1 eV. In a small cell, VASP's HSE06 repeated 172 sums of the two relaxation energies to 0.3% of their mean in the wider gaps, and to 0.5% in the narrower. In one more it ended in another electronic state, and was 55% higher. A barrier that rests on an extended curve is rough. Searching 61 defects again, with three times the random moves, found a lower state at 7 of their 183 stable charges (4%).", "definitions": "Q is the mass-weighted distance along the straight line from the higher charge's minimum (x = 0) to the lower's (x = 1). A charge's relaxation energy is its energy at the other's structure above its own minimum. Its phonon energy is from the cell's curvature along Q about that minimum, and its Huang–Rhys factor counts the phonons in its relaxation. A barrier on the curves is the least classical energy at which the two states meet, with the carrier at its band's edge. Tunnelling or a crossing off the line can make a real activation energy far lower, and a repulsive centre's field adds to it. Marcus's is (released − λ)²/4λ, for the mean relaxation energy λ, where the two are within twofold. A capture is inverted if it releases more than the final charge's relaxation energy. Light's energies are vertical ones, between the level and that band's edge. They're given where they lie in the gap and both charges keep the carrier on the defect, and don't show that it glows. A width is at half height, for a Gaussian. It takes one vibration along the line for all those in the cell, and so is narrower than they would give wherever soft and stiff ones both take part. A cross-section is for direct capture by many phonons alone, into one final structure, and is the coefficient over √(3kT/m), with the density-of-states mass. It leaves out capture through excited or hydrogen-like states, other vibrations, Auger capture and light, so a real one can be far larger. The carrier is taken to be in its band, though many oxides trap holes by themselves. A host's atom between the sites, with an empty site beside it, has sometimes just swung aside by about 1 Å, with its bonds whole. A small v is a vacancy.", "notes_with_values_in_HSE06_unless_they_name_another_method": ["Some of these results are doubtful; see the notes after them."], "band_gap_eV": {"HSE06": 8.11, "DD-r²SCAN": 10.15, "HISS": 9.45, "r²SCAN": 7.15}, "level_above_valence_band_eV": {"HSE06": 7.23, "DD-r²SCAN": 8.41, "HISS": 7.96, "r²SCAN": 6.46}, "distance_between_the_minima_u½Å": {"HSE06": 2.83, "DD-r²SCAN": 2.8, "HISS": 2.8, "r²SCAN": 2.78}, "longest_move_of_an_atom_Å": {"HSE06": 0.3, "DD-r²SCAN": 0.31, "HISS": 0.3, "r²SCAN": 0.31}, "part_of_each_relaxation_energy_from_ions_beyond_the_cell_eV": 0.39, "states": [{"charge": -2, "net_spin_μB": 1, "structure_in_HSE06": "One C lies between the sites, with 2 O at 1.43 Å, 1 Al at 2.09 Å and 1 Y at 2.76 Å. One Y lies 0.45 Å from a 6-fold site of Al, with 8 O at 2.05 to 2.96 Å and 1 C at 2.76 Å. A 6-fold site of Al is empty, 1.37 Å from the C and 2.89 Å from the Y. Those two atoms are 2.76 Å apart.", "relaxation_energy_eV": {"HSE06": 1.83, "DD-r²SCAN": 1.93, "HISS": 1.92, "r²SCAN": 1.81}, "phonon_energy_meV": {"HSE06": 37, "DD-r²SCAN": 39, "HISS": 39, "r²SCAN": 38}, "Huang_Rhys_factor": {"HSE06": 42.0, "DD-r²SCAN": 43.0, "HISS": 43.0, "r²SCAN": 41.0}}, {"charge": -3, "net_spin_μB": 0, "structure_in_HSE06": "One C lies between the sites, with 2 O at 1.48 to 1.58 Å, 1 Al at 1.99 Å and 1 Y at 2.42 Å. One Y lies 0.50 Å from a 6-fold site of Al, with 8 O at 2.06 to 3.04 Å and 1 C at 2.42 Å. A 6-fold site of Al is empty, 1.16 Å from the C and 2.78 Å from the Y. Those two atoms are 2.42 Å apart. Of the host's other atoms, these have drawn apart: O–Al from 1.97 to 2.61 Å and Al–O from 1.97 to 2.68 Å.", "relaxation_energy_eV": {"HSE06": 1.77, "DD-r²SCAN": 1.88, "HISS": 1.88, "r²SCAN": 1.73}, "phonon_energy_meV": {"HSE06": 42, "DD-r²SCAN": 43, "HISS": 44, "r²SCAN": 42}, "Huang_Rhys_factor": {"HSE06": 36.0, "DD-r²SCAN": 38.0, "HISS": 38.0, "r²SCAN": 35.0}}], "electron_capture": {"reaction": "C_Al–Y_Al(-2) + e⁻ → C_Al–Y_Al(-3)", "centre": "repulsive", "energy_released_eV": {"HSE06": 0.88, "DD-r²SCAN": 1.74, "HISS": 1.48, "r²SCAN": 0.69}, "barrier_on_the_curves_eV": {"DD-r²SCAN": 0.0, "HISS": 0.02}, "Marcus's_barrier_eV": {"HSE06": 0.12, "DD-r²SCAN": 0.0, "HISS": 0.02, "r²SCAN": 0.17}, "absorbed_light_that_frees_the_carrier_eV": {"HSE06": 2.71, "DD-r²SCAN": 3.67, "HISS": 3.41, "r²SCAN": 2.5}, "doubts_on_the_cross_section": "With the coupling at C_Al–Y_Al(-2) instead, HSE06 gives 3.6e-21 cm².", "direct_multiphonon_cross_section_at_300_K_cm²": {"HSE06": 5.9e-20, "DD-r²SCAN": 3.3e-18, "HISS": 1.7e-18, "r²SCAN": 8.9e-21}, "its_range_among_the_hybrids_in_decades": 1.7, "in_HSE06": {"coupling_eV_per_u½Å": 0.047, "coupling_taken_at": "C_Al–Y_Al(-3)", "Sommerfeld_factor_at_300_K": 0.00023, "coefficient_at_300_K_cm³_per_s": 1.1e-12, "cross_section_cm²": {"150 K": 1.4e-21, "450 K": 4e-19}, "its_activation_energy_near_300_K_eV": 0.13}}, "hole_capture": {"reaction": "C_Al–Y_Al(-3) + h⁺ → C_Al–Y_Al(-2)", "centre": "attractive", "energy_released_eV": {"HSE06": 7.23, "DD-r²SCAN": 8.41, "HISS": 7.96, "r²SCAN": 6.46}, "barrier_on_the_curves_eV": {"HSE06": "over 2.5", "DD-r²SCAN": "over 2.5", "HISS": "over 2.5", "r²SCAN": "over 2.5"}, "Marcus's_barrier_eV": {"HSE06": "over 2.5", "DD-r²SCAN": "over 2.5", "HISS": "over 2.5", "r²SCAN": "over 2.5"}, "emitted_light_eV": {"HSE06": 5.4, "DD-r²SCAN": 6.48, "HISS": 6.04, "r²SCAN": 4.65}, "its_width_at_0_K_eV": {"HSE06": 0.74, "DD-r²SCAN": 0.76, "HISS": 0.76, "r²SCAN": 0.74}, "doubts_on_the_cross_section": "In HSE06 the capture releases over three times its relaxation energy, where one vibration gives far too little, and other routes usually take over. An attractive centre often captures much faster through its hydrogen-like states.", "direct_multiphonon_cross_section_at_300_K_cm²": {"HSE06": "under 1e-24", "DD-r²SCAN": "under 1e-24", "HISS": "under 1e-24", "r²SCAN": "under 1e-24"}, "in_HSE06": {"coupling_eV_per_u½Å": 0.0052, "coupling_taken_at": "C_Al–Y_Al(-2)", "Sommerfeld_factor_at_300_K": 46.0}}, "agreement_between_methods": {"the_level_lies": {"in the gap's upper half": "HSE06, DD-r²SCAN, HISS and r²SCAN"}, "the_lower_barrier_on_the_curves_is": {"the electron's": "HSE06, DD-r²SCAN, HISS and r²SCAN"}, "the_electron's_capture_is": {"not inverted": "HSE06, DD-r²SCAN, HISS and r²SCAN"}, "the_hole's_capture_is": {"inverted": "HSE06, DD-r²SCAN, HISS and r²SCAN"}, "range_of_λ_among_the_hybrids_as_percent_of_its_mean": 6}, "atoms_in_HSE06": {"orbital_that_takes_the_carrier": "By Löwdin's projections at x = 0.5 and one k-point, which can make like atoms differ, it has 69% on C1 (mostly p), 6% on Y1 (mostly d) and 5% on O8 (mostly p), and 0% on the half of the atoms that is furthest from the defect.", "bonds_and_near_distances_that_change_most_Å_from_-2_to_-3": ["C1–Y1 2.761 → 2.424", "O13–Al1 2.300 → 2.607", "Al1–O14 2.293 → 2.542", "O2–C1 1.432 → 1.578", "O1–Al3 1.930 → 1.805", "O12–Al2 2.051 → 2.159"], "columns": "atom | place at x = 0, in Å from the defect's middle | move to x = 1, in Å | moments at x = 0 and 1, in μB | Bader charges likewise", "nearest_atoms": ["C1 | 0.24 -0.96 -0.46 | -0.07 0.21 0.20 | 0.60 0.00 | 0.42 -0.25", "Y1 | -0.13 1.78 -0.40 | -0.01 -0.12 0.00 | 0.02 0.00 | 2.22 2.17", "O1 | 1.10 0.10 -0.03 | 0.21 0.09 0.01 | 0.08 0.00 | -1.48 -1.49", "O2 | 0.75 -2.24 -0.06 | -0.04 0.03 0.01 | 0.08 0.00 | -1.50 -1.47", "O3 | -2.12 1.83 0.06 | -0.01 -0.03 0.02 | 0.00 0.00 | -1.65 -1.66", "O4 | -0.87 0.56 2.18 | -0.01 0.01 0.05 | 0.00 0.00 | -1.71 -1.71", "O5 | -0.89 -2.14 2.29 | -0.01 0.01 0.01 | 0.00 0.00 | -1.71 -1.71", "O6 | 0.74 3.62 0.04 | -0.02 -0.05 0.01 | 0.00 0.00 | -1.66 -1.67", "Al1 | -0.08 -0.83 -2.52 | 0.01 0.04 0.28 | 0.03 0.00 | 2.56 2.53", "O7 | 1.47 -0.84 2.33 | 0.01 0.02 0.01 | 0.00 0.00 | -1.71 -1.71", "O8 | -2.10 -0.65 -0.01 | -0.15 -0.04 0.00 | 0.06 0.00 | -1.68 -1.71", "O9 | -1.00 0.69 -2.21 | -0.06 0.00 -0.04 | 0.00 0.00 | -1.68 -1.69", "O10 | 1.41 1.86 -2.17 | 0.01 -0.02 -0.01 | 0.00 0.00 | -1.68 -1.69", "O11 | 1.78 -0.94 -2.27 | -0.01 -0.01 0.01 | 0.04 0.00 | -1.72 -1.74", "Al2 | 2.30 0.39 1.39 | 0.03 0.03 0.04 | 0.01 0.00 | 2.59 2.58", "Al3 | 2.43 0.52 -1.36 | 0.05 0.01 0.01 | 0.01 0.00 | 2.58 2.58", "O12 | 3.19 -0.79 -0.04 | 0.08 -0.03 -0.03 | 0.00 0.00 | -1.72 -1.71", "O13 | 0.62 -2.11 -4.30 | 0.02 -0.02 -0.06 | 0.00 0.00 | -1.72 -1.71", "O14 | 0.63 0.46 -4.29 | 0.01 0.03 -0.04 | 0.00 0.00 | -1.72 -1.71"]}, "curves_in_HSE06": {"columns": "x | Q in u½Å | the cell's energy in eV above its own minimum, of C_Al–Y_Al(-2) | of C_Al–Y_Al(-3). Brackets mark a point that the curve leaves out, as one charge's electrons are changing their state there or before it, and a dash one that wasn't obtained.", "points": ["-1.35 | -3.83 | 2.626 | –", "-1.01 | -2.86 | 1.418 | (4.137)", "-0.67 | -1.90 | 0.606 | (3.158)", "-0.32 | -0.91 | 0.137 | 2.216", "0.00 | 0.00 | 0.000 | 1.372", "0.25 | 0.71 | 0.084 | 0.818", "0.50 | 1.41 | 0.343 | 0.384", "0.75 | 2.12 | 0.788 | 0.101", "1.00 | 2.83 | 1.435 | 0.000", "1.30 | 3.67 | 2.489 | 0.160", "1.57 | 4.44 | 3.751 | 0.617", "1.85 | 5.22 | 5.321 | 1.415", "2.13 | 6.01 | 7.238 | 2.614"]}, "host_crystal": {"primitive_cell_Å": ["-4.7596 0.0000 0.0000", "2.3798 -4.1219 0.0000", "-2.3798 1.3740 4.3321"], "supercell_matrix": [[-2, -3, -1], [0, 2, -1], [3, 0, -1]], "nearest_image_Å": 12.7, "means_over_directions_in_r²SCAN": {"optical_permittivity": 3.1, "static_permittivity": 10.1, "mean_longitudinal_optical_phonon_meV": 108}, "masses_of_one_band_and_valley_in_HSE06": {"electron": {"density_of_states": 0.38, "harmonic_mean": 0.38}, "hole": {"density_of_states": 2.1, "harmonic_mean": 0.9}}}, "notes_on_the_results": {"notes_with_values_in_HSE06_unless_they_name_another_method": ["In C_Al–Y_Al(-2), C has left its site.", "C_Al–Y_Al(-2) is never the lowest charge (a negative U), by at least 0.08 eV: -1 and -3 are equal at 6.09 eV from the valence band's edge.", "This C_Al–Y_Al(-3) lies 1.23 eV above the lowest that was found at that charge, and so is metastable. The level between the two charges' lowest states is at 6.01 eV from the valence band's edge.", "In C_Al–Y_Al(-3), C has left its site.", "The search for starts, in HSE06 or r²SCAN, met a state a little under its own lowest C_Al–Y_Al(-3), at this charge or another, in which the host had rearranged further or another defect had formed. That state wasn't taken as a start."]}, "run_times": ["HSE06 relaxation and search for lower electronic states in our DFT code, 4 runs (190 atoms): 22 to 62 s each on one H100.", "HSE06 in our DFT code: both charges' relaxations, the points of both curves, and the searches for lower electronic states (190 atoms): 150 s on one H100.", "HSE06 relaxation of the perfect supercell, and band edges in the primitive cell, in our DFT code (190 atoms): 22 s on one H200.", "HSE06 electron–phonon couplings with the band edges in our DFT code (190 atoms): 136 s on one H100.", "DD-r²SCAN in our DFT code: both charges' relaxations, the points of both curves, and the searches for lower electronic states (190 atoms): 195 s on one H100.", "DD-r²SCAN relaxation of the perfect supercell, and band edges in the primitive cell, in our DFT code (190 atoms): 14 s on one H200.", "HISS in our DFT code: both charges' relaxations, the points of both curves, and the searches for lower electronic states (190 atoms): 224 s on one H100.", "HISS relaxation of the perfect supercell, and band edges in the primitive cell, in our DFT code (190 atoms): 28 s on one H200.", "r²SCAN in our DFT code: both charges' relaxations, the points of both curves, and the searches for lower electronic states (190 atoms): 726 s on 32 vCPUs (Intel Xeon 6975P-C).", "r²SCAN relaxation of the perfect supercell, and band edges in the primitive cell, in our DFT code (190 atoms): 12 s on 32 vCPUs (AMD EPYC)."]}